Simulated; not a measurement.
{"formula": "SrRh2O4", "space_group": "Pmmn", "property": "effective masses", "method": {"name": "r²SCAN without spin–orbit coupling or phonons, as the bare bands' conductivity masses, averaged over each edge's carriers at 300 K", "program": "The DFT code and BoltzTraP2 26.3.1"}, "notes": ["A carrier's mass is the harmonic mean over directions.", "The distance to the next band is the least at one k-point, among the states within 0.1 eV of the edge.", "Coordinates of k are in the reciprocal axes of the conventional cell.", "The remaining notes are on the crystal's structure and ground state.", "In our tests on compounds of Rh, Ir, Pd, Pt or Au with oxygen or a halogen, the gap in r²SCAN was typically 30 to 50% narrower than HSE06's, which may itself be too wide."], "caution": "Some of these results are doubtful; see the notes after them.", "structure": {"origin_choice": 2, "cell": {"a": 6.176, "b": 11.326, "c": 5.357}, "sites": [["Sr", "2a", 0.25, 0.25, 0.1433], ["Sr", "2b", 0.25, 0.75, 0.463], ["Rh", "4c", 0, 0, 0], ["Rh", "4e", 0.25, 0.0055, 0.502], ["O", "4e", 0.25, 0.0923, 0.8355], ["O", "4e", 0.25, 0.5861, 0.1706], ["O", "8g", 0.0039, 0.5939, 0.6658]], "relaxed_in": "r²SCAN", "starting_structure": "a calculated one from the Materials Project"}, "values": {"electron_mass_mₑ": 1.1, "electron_masses_by_direction_mₑ": {"along a": 1.1, "along c": 1.1, "along b": 1.3}, "electron_density_of_states_mass_mₑ": 2.1, "effective_density_of_conduction_states_at_300_K_per_cm3": 7.4e+19, "conduction_bottom_at": "zone-boundary point k = (0, 0, 0.5)", "distance_to_the_next_conduction_band_eV": 0.0, "hole_mass_mₑ": 5.7, "hole_masses_by_direction_mₑ": {"along b": 4.3, "along a": 5.1, "along c": 11}, "hole_density_of_states_mass_mₑ": 11, "effective_density_of_valence_states_at_300_K_per_cm3": 8.8e+20, "valence_top_at": "near k = (0.36, 0.03, 0.05)", "distance_to_the_next_valence_band_eV": 0.0}, "ground_state": {"method": "r²SCAN", "program": "dft", "energy_above_hull_meV_per_atom": 5, "magnetic_order": "none"}, "notes_on_the_results": {"notes": ["The gap of these bands, 1.71 eV, is well under HSE06's with spin–orbit coupling, 3.17, but HSE06 can overstate the gaps of such compounds, so either may be the nearer.", "The remaining notes are on the crystal's structure and ground state.", "The crystal lies 5 meV per atom above another structure of this formula, one built by analogy with a form of CaRh₂O₄, in space group Pnma."], "on_the_method": {"known_error": "We have no test on bands as narrow as its holes', whose masses depend strongly on the functional, and whose real carriers often hop as small polarons."}}, "run_times": {"this_property": ["r²SCAN single point with band energies, 6 runs (28 atoms, 24 k-points): from 16 s (bands at 36 k-points) to 58 s (bands at 320 k-points) on 16 vCPUs (AMD EPYC), summing to 4.4 min.", "r²SCAN single point with band energies (28 atoms, 24 k-points, bands at 1 k-point): 24 s on 4 vCPUs (AMD EPYC).", "BoltzTraP2, band interpolation and Boltzmann transport (28 atoms, 16 bands, 551 irreducible k-points): 16 s on 4 vCPUs (AMD EPYC).", "Together these used 73 vCPU-minutes."]}}